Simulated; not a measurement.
{"formula": "Ca2Pd4AuAs3", "space_group": "P-4m2", "property": "electric field gradients and quadrupole couplings", "method": {"name": "r²SCAN", "program": "dft", "known_error": "These runs use's own PAW data, which differ from the ground state's."}, "notes": ["The gradients are for atoms at rest. Vzz is the tensor's principal value of largest size. A coupling is the size of eQVzz/h, for the isotope's tabulated quadrupole moment Q (Stone, IAEA, INDC(NDS)-0833, 2021). A site's number counts its element's sites in the structure's order.", "Spin–orbit coupling is left out, which can move the gradients at and beside Au. In our tests it moved some heavy elements' by next to nothing, and Bi's in Bi₂Se₃ by over half."], "caution": "Some of these results are doubtful; see the notes after them.", "structure": {"cell": {"a": 4.248, "c": 10.66}, "sites": [["Ca", "2g", 0, 0.5, 0.2503], ["Pd", "1a", 0, 0, 0], ["Pd", "1b", 0.5, 0.5, 0], ["Pd", "2g", 0, 0.5, 0.6487], ["Au", "1c", 0.5, 0.5, 0.5], ["As", "1d", 0, 0, 0.5], ["As", "2g", 0, 0.5, 0.871]], "relaxed_in": "r²SCAN", "starting_structure": "a calculated one from the Alexandria database"}, "values": {"sites": {"Ca": {"Vzz_1e21_V_per_m2": 0.65, "asymmetry": 0.72, "isotope": "43Ca", "quadrupole_coupling_size_MHz": 0.645, "highest_NQR_line_MHz": 0.131}, "Pd1": {"Vzz_1e21_V_per_m2": null}, "Pd2": {"Vzz_1e21_V_per_m2": null}, "Pd3": {"Vzz_1e21_V_per_m2": null}, "Au": {"Vzz_1e21_V_per_m2": 4.37, "asymmetry": 0.0, "Vzz_axis": "along c", "isotope": "197Au", "quadrupole_coupling_size_MHz": 57.8, "highest_NQR_line_MHz": 28.9}, "As1": {"Vzz_1e21_V_per_m2": -6.13, "asymmetry": 0.0, "isotope": "75As", "quadrupole_coupling_size_MHz": 46.1, "highest_NQR_line_MHz": 23.0}, "As2": {"Vzz_1e21_V_per_m2": -2.29, "asymmetry": 0.86, "isotope": "75As", "quadrupole_coupling_size_MHz": 17.2, "highest_NQR_line_MHz": 9.62}}}, "ground_state": {"method": "r²SCAN", "program": "dft", "energy_above_hull_meV_per_atom": 93, "magnetic_order": "none"}, "notes_on_the_results": {"notes": ["In 10²¹ V/m², Vzz comes out as +2.5 (asymmetry 0.00) at Pd1, +3.83 (asymmetry 0.00) at Pd2 and −3.75 (asymmetry 0.82) at Pd3. That isn't given as a value, since it's what is left of large parts that cancel, on which our codes have disagreed.", "By Löwdin's projections in the DFT code, Au's d orbitals hold 9.73 electrons, and dxy + dx²−y² − (dxz + dyz)/2 − dz² is 0.00, with z along the axis of Vzz. These counts move charge from anions to cations, so they compare only between sites with like neighbours, and to about 0.03 electron. A positive imbalance makes Vzz more positive, but uneven p orbitals, which aren't counted, often outweigh it.", "The gradient at Au is less sure than the known error says. Those of linear gold(I) were 11 to 38% too small, and those of square-planar gold(III) up to 1.9 mm/s off, most of all where the measured one is near zero.", "At Ca, As1 and As2, a coarser mesh of k-points may change the gradient by up to a quarter, or by 0.04 × 10²¹ V/m² where it is small.", "Where the asymmetry is near 1, Vzz's sign and axis say little."]}, "run_times": {"this_property": ["r²SCAN single point with electric field gradients (10 atoms, 2,000 k-points): 4.1 min on 4 vCPUs (Intel Xeon).", "r²SCAN single point with electric field gradients on a coarser k-mesh as a check (10 atoms, 968 k-points): 85 s on 4 vCPUs (Intel Xeon).", "r²SCAN single point (10 atoms, 432 k-points): 68 s on 4 vCPUs (Intel Xeon).", "Together these used 26 vCPU-minutes."]}}